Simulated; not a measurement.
{"formula": "MgCd2Te3", "space_group": "Cc", "property": "surface energy and band edges", "of": {"face": "(0 1 0)", "terminations": ["MgCdTe2, with MgCdTe2 at 2.28 Å beneath it as cut", "Cd2Te2, with MgCdTe2 at 2.30 Å beneath it as cut"]}, "method": {"name": "r²SCAN+rVV10 on a slab, with HSE06 for the band edges that are marked so", "program": "dft", "known_error": "In our tests on ten faces, ionisation energies were on average 0.4 eV off in HSE06 and 0.8 in r²SCAN, and up to 1.1 and 1.7 too low (MgO), and seven faces' affinities 0.3 and 0.4 eV off on average, and up to 0.9 and 1.2; the surface energy is untested."}, "notes": ["The cut breaks 5.0 Cd–Te (2.82 to 2.83 Å) and 1.7 Mg–Te (2.78 Å) bonds per nm², for the two new faces together.", "The slab's two sides differ, so its energy and stress are their means, and any pair of numbers is in the order of the terminations.", "The slab is bare and stoichiometric. A learned potential (PET-OMat) chose its cut and starting positions, from which r²SCAN+rVV10 relaxed it, with its middle held. A reconstruction may have been missed.", "The remaining notes are on the crystal's structure and ground state.", "The gap in r²SCAN+rVV10 is typically 20 to 30% too narrow, by our tests.", "With spin–orbit coupling a gap in r²SCAN+rVV10 is usually too narrow, so it needn't be nearer the real one than the gap without."], "caution": "Some of these results are doubtful; see the notes after them.", "values": {"mean_surface_energy_J_per_m2": 0.4, "ionisation_energy_eV": [5.75, 5.79], "electron_affinity_eV": [3.96, 4.0], "ionisation_energy_hse06_eV": [5.98, 6.02], "electron_affinity_hse06_eV": [3.83, 3.87], "mean_tensile_surface_stress_averaged_over_directions_N_per_m": 0.2, "outer_atoms_move_out_from_slab_middle_A": [{"Te": 0.22, "Cd": -0.59, "Mg": -0.55}, {"Te": 0.22, "Cd": -0.6}]}, "structure": {"cell": {"a": 7.946, "b": 13.766, "c": 7.953, "beta": 109.47}, "sites": [["Mg", "4a", 0, 0.0829, 0], ["Cd", "4a", 0.0007, 0.2493, 0.5018], ["Cd", "4a", 0.0013, 0.4166, 0.0012], ["Te", "4a", 0.3715, 0.0836, 0.1244], ["Te", "4a", 0.3776, 0.2522, 0.6251], ["Te", "4a", 0.3784, 0.4189, 0.1291]], "relaxed_in": "r²SCAN+rVV10", "starting_structure": "a calculated one from the Alexandria database", "slab": {"atoms": 36, "thickness_A": 20.6, "surface_cell": {"a": 7.95, "b": 7.95, "gamma": 109.5}}}, "ground_state": {"method": "r²SCAN+rVV10", "program": "dft", "energy_above_hull_meV_per_atom": 2, "magnetic_order": "none"}, "notes_on_the_results": {"notes": ["Those differ slightly, which adds to the error of any difference between the runs, and can by itself fail a check.", "The values leave out spin–orbit coupling, which takes the crystal's gap from 1.79 to 1.53 eV, and can move both band edges.", "Another cut of this face gives 0.42 J/m²."]}, "run_times": {"this_property": ["The learned potential PET-OMat, first guess at the structure, which DFT may not use (12 atoms): 12 s on 4 vCPUs (Intel Xeon).", "The learned potential PET-OMat, screening and relaxations of candidate slabs, 3 runs (at most 128 atoms): from 73 s (1 face) to 6.9 min (15 faces) on 16 vCPUs (AMD EPYC), summing to 9.4 min.", "r²SCAN+rVV10 single point, 9 runs: from 16 s (12 atoms, 33 k-points) to 3.8 min (60 atoms, 3 k-points, cell with vacuum) on 4 vCPUs, summing to 13 min.", "r²SCAN+rVV10 single point, 3 runs (cell with vacuum): from 27 s (36 atoms, 9 k-points) to 85 s (96 atoms, 3 k-points) on 16 vCPUs (AMD EPYC), summing to 3.0 min.", "r²SCAN+rVV10 single point, 2 runs (96 atoms, cell with vacuum): 5 s (3 k-points) and 6 s (4 k-points) on one H100 GPU.", "r²SCAN+rVV10 relaxation in a fixed cell, 3 runs (cell with vacuum, 4 steps): from 23 s (24 atoms, 9 k-points) to 2.4 min (60 atoms, 3 k-points) on 16 vCPUs, summing to 3.4 min.", "r²SCAN+rVV10 relaxation in a fixed cell, 4 runs (cell with vacuum): from 5 s (36 atoms, 9 k-points, 5 steps) to 8 s (96 atoms, 4 k-points, 5 steps) on one H100 GPU, summing to 27 s.", "r²SCAN+rVV10 single point with band energies, 4 runs (cell with vacuum): from 54 s (36 atoms, 9 k-points, bands at 20 k-points) to 7.6 min (96 atoms, 3 k-points, bands at 11 k-points) on 16 vCPUs, summing to 14 min.", "HSE06 single point (12 atoms, 3×3×3 k-mesh): 19 s on 16 vCPUs (AMD EPYC).", "r²SCAN+rVV10 single point with band energies (12 atoms, 3×3×3 k-mesh, bands at 1 k-point): 12 s on 4 vCPUs (Intel Xeon 6975P-C).", "HSE06 single point (24 atoms, 4 k-points, cell with vacuum): 10 min on 16 vCPUs (AMD EPYC).", "r²SCAN+rVV10 relaxation in a fixed cell (36 atoms, 9 k-points, cell with vacuum, 5 steps): 26 s on 16 vCPUs (AMD EPYC).", "r²SCAN+rVV10 single point, 3 runs (cell with vacuum): from 12 s (60 atoms, 1 k-point) to 29 s (60 atoms, 2 k-points) on 16 vCPUs (AMD EPYC), summing to 57 s.", "r²SCAN+rVV10 single point (24 atoms, 4 k-points, cell with vacuum): 22 s on 4 vCPUs (AMD EPYC).", "HSE06 single point, 3 runs (cell with vacuum): from 40 s (24 atoms, 4 k-points) to 5.8 min (60 atoms, 2 k-points) on 16 vCPUs, summing to 7.5 min.", "Together these used 14 vCPU-hours and 38 s of an H100.", "These runs were for 4 cuts of its faces together."]}}